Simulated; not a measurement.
{"formula": "CrNi2", "space_group": "Immm", "property": "orbital make-up of the electronic states", "method": {"name": "r²SCAN, with Löwdin's projections of the states", "program": "our DFT code", "known_error": "In our tests on 61 crystals, our DFT code and VASP agreed within 0.05 eV on a centre and 1 point on a share nine times in ten, but another choice of orbitals often changes a share by 10 to 60% of itself, and typically moves a centre by 0.1 eV, or by 0.3 for an early metal's d and 0.7 for a metal's p."}, "notes": ["Our DFT code projects the states on free atoms' orbitals, made orthogonal by Löwdin's method, and our own script averages over energy, so counts and shares are approximate.", "A shell's centre is the mean energy of the middle 80% of its filled states, over all its element's atoms, and its marks are the means around their 10% and 90% points. Its count includes its share of the bonds, so a formally empty shell has one too.", "Energies are from the Fermi level, and states are counted down to −12 eV, or −17 for Cr 3d. A shell may have gaps between its marks, so its centre is a mean and needn't be a level. Weight in a distant band can pull a mark far out, and the centre too.", "Densities of states are of both spins, and are converged to about 5%, except beside narrow peaks and in dips. Those at the Fermi level are averaged over about 0.1 eV, so beside a steep edge they take in its tail.", "The rest of the states lies in shells that aren't named, such as most elements' outer s, or in no orbital, as between the atoms. Most metals' empty p shells aren't projected on, so their neighbours' counts and shares take in part of that weight.", "The remaining notes are on the crystal's structure and ground state.", "r²SCAN puts the magnetic metals Cr, Fe and Co too low in energy beside many of their compounds, so one that has been made can seem unstable, most of all where that element is among its competing phases.", "r²SCAN can give a metal moments that are too large, or that the real one lacks, and can choose the wrong order."], "caution": "The crystal's structure or ground state is in some doubt; see the notes after the results.", "structure": {"cell": {"a": 2.492, "b": 3.576, "c": 7.476}, "sites": [["Cr", "2a", 0, 0, 0], ["Ni", "4i", 0, 0, 0.3308]], "relaxed_in": "r²SCAN", "starting_structure": "a calculated one from the Alexandria database"}, "values": {"filled_shells": {"Cr 3d": {"electrons_per_atom": 5.1, "centre_eV": -2.33, "lower_mark_eV": -4.4, "upper_mark_eV": -0.5}, "Ni 3d": {"electrons_per_atom": 8.8, "centre_eV": -2.11, "lower_mark_eV": -3.9, "upper_mark_eV": -0.7}}, "states_at_the_fermi_level_per_eV_per_atom": 0.92, "mean_states_per_eV_per_atom_in_ranges_from_the_fermi_level": {"−1.5 to 0 eV": 1.77, "−0.3 to 0 eV": 1.04, "0 to 0.3 eV": 0.83, "0 to 1.5 eV": 0.64}, "shares_at_the_fermi_level_percent": {"Ni 3d": 61, "Cr 3d": 32, "the rest": 7}, "states_at_the_fermi_level_per_eV_per_atom_of_its_element": {"Cr 3d": 0.88, "Ni 3d": 0.84}}, "ground_state": {"method": "r²SCAN", "program": "our DFT code", "energy_above_hull_meV_per_atom": 12, "magnetic_order": "antiferromagnetic"}, "notes_on_the_results": {"notes": ["Within 1.5 eV of the Fermi level the density of states, per eV and atom and averaged over about 0.1 eV, is highest (2.43) at the lower end of that range. Within 1.5 eV of the Fermi level it is lowest (0.46) at +1.40 eV.", "The remaining notes are on the crystal's structure and ground state.", "Learned potentials relaxed some other structures of this formula and put them higher, and DFT didn't calculate them, so one may still be lower.", "In its magnetic order, a distortion shifts atoms by up to 0.01 Å, which is averaged out in the structure that is given."]}, "run_times": {"this_property": ["Our DFT code, r²SCAN single point with density of states (12 atoms, 350 k-points, 2,106-point k-mesh for the density of states, spin-polarised): 56 s on 16 vCPUs (AMD EPYC)."]}}